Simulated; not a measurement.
{"formula": "Sn2Te5", "space_group": "C2/m", "property": "electronic permittivity and Born charges", "method": {"name": "HSE06 perturbation theory, with the ions held, on the structure from r²SCAN+rVV10", "program": "dft", "known_error": "In our tests of HSE06 on 19 crystals without moments, the electronic permittivity was typically 2% from the measured one, and at worst 35% too low."}, "notes": ["The structure's stability wasn't tested in HSE06.", "The values leave out spin–orbit coupling."], "caution": "Some of these results are doubtful; see the notes after them.", "values": {"electronic_permittivity": null, "refractive_index": null, "principal_refractive_indices": null, "birefringence": null, "reflectance_below_the_gap": null, "electronic_polarisability_Å3_per_formula_unit": null, "electronic_permittivity_tensor": null, "born_charges_e": null}, "structure": {"cell": {"a": 14.419, "b": 4.288, "c": 9.673, "beta": 124.97}, "sites": [["Sn", "4i", 0.3779, 0, 0.6386], ["Te", "2a", 0, 0, 0], ["Te", "4i", 0.1191, 0, 0.5709], ["Te", "4i", 0.3899, 0, 0.0872]], "relaxed_in": "r²SCAN+rVV10", "starting_structure": "a calculated one from the Alexandria database"}, "ground_state": {"method": "r²SCAN+rVV10", "program": "dft", "energy_above_hull_meV_per_atom": 74, "magnetic_order": "none"}, "notes_on_the_results": {"notes": ["The numbers that follow are only as calculated, and are too unsure to count as results. The response to a field didn't converge with the k-points of our usual mesh, and no finer one was run.", "Electronic permittivity ε∞, with the ions held: 18.97 along b, and from 11.04 to 21.89 in the plane of a and c, with a mean of 17.30. Well below the gap and above the vibrations, the mean gives a refractive index of 4.159, and the birefringence is 1.356. Light that passes straight through the layers has indices of 3.650 and 4.356, which differ by 0.705.", "Born charges in e, as means over directions: Sn +2.48 (principal values +0.59, +3.22 and +3.62), Te1 +3.40 (principal values −1.71, +2.31 and +9.59), Te2 −0.93 (principal values −2.76, −1.52 and +1.50), Te3 −3.25 (principal values −5.65, −2.33 and −1.77).", "Where the gap without exact exchange is narrow or closed, as it is here, HSE06's electronic permittivity can be far off.", "The remaining notes are on the crystal's structure and ground state.", "In r²SCAN+rVV10, a gap as narrow as this crystal's is often half the real one, or less."]}, "run_times": {"this_property": ["HSE06 single point (7 atoms, 40 k-points): 18 s on 16 vCPUs (AMD EPYC).", "HSE06 DFPT permittivity and Born charges with their ground state (7 atoms, 40 k-points): 56 min on 32 vCPUs (AMD EPYC).", "Together these used 30 vCPU-hours."]}}